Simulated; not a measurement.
{"material": "amorphous Hf₀.₈Si₀.₂O₁.₄₅N₀.₃₆ on SiGe", "family": "amorphous insulators on silicon, germanium and other cubic channels", "design": {"channel": "SiGe", "host": "Hf", "guest": "Si", "share": 0.2, "nitrogen": 0.2}, "what": "one cell of amorphous Hf₀.₈Si₀.₂O₁.₄₅N₀.₃₆", "formula": "Hf28N12O52Si7", "method": "Quenched from the melt with the learned potential PET-MAD, which also gave the vibrations, and relaxed with its cell in r²SCAN (our DFT code). The gap with vibrations is from one snapshot, so its difference from the gap at rest is noisy. A gap is at Γ. It passes over one filled level for every 20 anions, and up to as many empty ones that are spread over fewer than ten atoms. The optical permittivity is from r²SCAN in VASP.", "check_against_measurements": {"summary": "This method failed its check, against internal photoemission from one group on 12 channels and photoemission from seven groups on silicon. Between channels, a change in the insulator's conduction edge over the channel's valence edge was 0.68 eV off (root mean square), where 0.5 was allowed and predicting no change gives 0.70. A change of insulator was 0.69 eV off for electrons, against 0.64, and 0.87 for holes, against 0.92. Without silica, both were about twice as far off as predicting no change. Against internal photoemission, the conduction edges of insulators other than silica lay 0.5 eV too low on silicon, on average, and 0.5 eV too high on germanium. Barriers for holes were 0.7 eV too high on average, and Al₂O₃'s and HfO₂'s on silicon 0.9 to 2.3 eV too high. Nine of the alloy channels weren't compared, SiGe among them. The channel's gap, which the barrier for electrons subtracts, is unchecked, as are the density, the permittivity and the bonds.", "properties": {}}, "caveats": ["By our own rule, a cell is partly crystallised if its cations' strongest Bragg peak is over half a perfect crystal's. Glassy ones have 0.15 to 0.4 of it, and some lie between.", "The hybrid's gaps of these glasses can miss those of real films by about 2 eV either way. Silica's is 9.9 eV against a measured 8.9 (Afanas'ev and Stesmans, 2000)."], "quench_ps": 13.8, "partly_crystallised": false, "density_g_cm3": 7.077, "optical_permittivity_zz": 3.759, "gap_ev": {"r2scan": 3.645, "hse06": 4.547, "dielectric_dependent_pbe0": 5.438, "dielectric_dependent_pbe0_with_vibrations": 5.307}, "cations": {"Hf": {"anions_around": 5.786, "median_bond_angstrom": 2.091}, "Si": {"anions_around": 4.0, "median_bond_angstrom": 1.662}}, "largest_force_left_ev_angstrom": 0.025, "structure_from_learned_potential": {"lattice_angstrom": [[11.313, 0.0, 0.0], [0.0, 11.313, 0.0], [0.0, 0.0, 11.313]], "sites_fractional": [["Hf", 0.1819, 0.5555, 0.4389], ["Hf", 0.6823, 0.7766, 0.4859], ["Hf", 0.397, 0.694, 0.1018], ["Si", 0.2136, 0.0185, 0.3786], ["Hf", 0.437, 0.6303, 0.5843], ["O", 0.9891, 0.2507, 0.6282], ["O", 0.4966, 0.2892, 0.7539], ["Hf", 0.9843, 0.0677, 0.54], ["O", 0.7839, 0.3801, 0.3808], ["O", 0.3522, 0.2069, 0.9157], ["O", 0.0429, 0.5022, 0.5508], ["N", 0.972, 0.766, 0.2506], ["O", 0.2251, 0.7374, 0.1204], ["Hf", 0.5944, 0.0147, 0.3459], ["O", 0.342, 0.5427, 0.0257], ["O", 0.4453, 0.0839, 0.6908], ["O", 0.421, 0.6378, 0.7737], ["O", 0.6941, 0.3753, 0.8219], ["Si", 0.0133, 0.7399, 0.8487], ["N", 0.7286, 0.9018, 0.3626], ["Si", 0.3602, 0.2926, 0.8008], ["O", 0.1457, 0.1224, 0.4559], ["Hf", 0.859, 0.907, 0.2395], ["O", 0.4829, 0.7907, 0.9878], ["Hf", 0.1284, 0.3628, 0.6333], ["N", 0.482, 0.1095, 0.2009], ["Hf", 0.9239, 0.6283, 0.5889], ["Hf", 0.7447, 0.9966, 0.9788], ["O", 0.0891, 0.933, 0.5965], ["O", 0.9154, 0.3384, 0.8512], ["O", 0.6686, 0.9513, 0.1391], ["O", 0.1218, 0.4595, 0.7809], ["O", 0.5122, 0.8671, 0.4239], ["O", 0.139, 0.5328, 0.2514], ["N", 0.1196, 0.5257, 0.0027], ["Hf", 0.5387, 0.2858, 0.2365], ["Hf", 0.2427, 0.5666, 0.8612], ["O", 0.9657, 0.9405, 0.396], ["O", 0.5117, 0.6034, 0.1963], ["N", 0.5734, 0.7903, 0.6357], ["Hf", 0.8277, 0.3236, 0.6961], ["O", 0.7977, 0.6314, 0.4674], ["O", 0.554, 0.0063, 0.9316], ["O", 0.1955, 0.3716, 0.4532], ["Hf", 0.3489, 0.8091, 0.3718], ["Hf", 0.9709, 0.496, 0.9076], ["Hf", 0.7549, 0.3341, 0.9818], ["O", 0.857, 0.4658, 0.035], ["Hf", 0.2072, 0.8649, 0.7034], ["O", 0.83, 0.7936, 0.6199], ["N", 0.1582, 0.7276, 0.8132], ["Hf", 0.4927, 0.9604, 0.0945], ["O", 0.5454, 0.4355, 0.3501], ["O", 0.2155, 0.0064, 0.7988], ["O", 0.9601, 0.8643, 0.8029], ["O", 0.3262, 0.8046, 0.5615], ["O", 0.5835, 0.0541, 0.5204], ["Hf", 0.4629, 0.9306, 0.593], ["Hf", 0.2886, 0.2454, 0.3783], ["O", 0.439, 0.2517, 0.4568], ["N", 0.1818, 0.877, 0.3489], ["N", 0.5472, 0.4869, 0.6177], ["O", 0.2741, 0.549, 0.5911], ["O", 0.4239, 0.8413, 0.2129], ["O", 0.0591, 0.7071, 0.4686], ["Hf", 0.3779, 0.0309, 0.8534], ["Si", 0.768, 0.246, 0.426], ["Hf", 0.2269, 0.4376, 0.1239], ["O", 0.9749, 0.7072, 0.9829], ["O", 0.8854, 0.9617, 0.0758], ["N", 0.3507, 0.3209, 0.2225], ["O", 0.1752, 0.2813, 0.0717], ["O", 0.3638, 0.4302, 0.8381], ["N", 0.5754, 0.6367, 0.439], ["O", 0.6355, 0.6193, 0.8515], ["O", 0.9415, 0.6305, 0.7769], ["O", 0.8767, 0.1558, 0.4261], ["O", 0.2295, 0.1047, 0.2598], ["Hf", 0.5427, 0.48, 0.7907], ["Hf", 0.3043, 0.1691, 0.1085], ["Hf", 0.5562, 0.7676, 0.8178], ["Si", 0.0458, 0.8186, 0.372], ["N", 0.7063, 0.2703, 0.566], ["O", 0.8203, 0.4815, 0.6292], ["O", 0.6657, 0.1879, 0.3356], ["O", 0.7743, 0.1619, 0.9622], ["N", 0.3511, 0.6231, 0.3763], ["O", 0.8603, 0.0225, 0.6634], ["Hf", 0.5357, 0.2132, 0.5949], ["Hf", 0.6825, 0.4848, 0.4884], ["O", 0.3985, 0.8746, 0.765], ["Hf", 0.072, 0.6683, 0.1303], ["O", 0.734, 0.8889, 0.8238], ["Si", 0.842, 0.8944, 0.7242], ["Si", 0.4934, 0.572, 0.3332], ["O", 0.3458, 0.0123, 0.4362], ["O", 0.3296, 0.0081, 0.0291], ["O", 0.2655, 0.2701, 0.6971], ["O", 0.618, 0.3333, 0.0925]]}, "structure_after_r2scan": {"lattice_angstrom": [[11.472, 0.149, 0.265], [0.149, 11.506, 0.148], [0.265, 0.148, 11.021]], "sites_fractional": [["Hf", 0.1914, 0.5554, 0.4572], ["Hf", 0.6863, 0.7728, 0.4719], ["Hf", 0.392, 0.6946, 0.0813], ["Si", 0.214, 0.0239, 0.3934], ["Hf", 0.4426, 0.6377, 0.5827], ["O", 0.9778, 0.2431, 0.6323], ["O", 0.494, 0.2921, 0.7345], ["Hf", 0.9791, 0.0704, 0.5481], ["O", 0.7888, 0.3778, 0.3698], ["O", 0.3551, 0.2057, 0.9104], ["O", 0.0447, 0.4977, 0.5586], ["N", 0.9936, 0.7769, 0.2583], ["O", 0.2226, 0.7425, 0.096], ["Hf", 0.6095, 0.0181, 0.3288], ["O", 0.341, 0.5446, 0.0106], ["O", 0.4463, 0.0843, 0.6884], ["O", 0.4195, 0.6385, 0.7767], ["O", 0.6836, 0.3691, 0.8263], ["Si", 0.0039, 0.7334, 0.8487], ["N", 0.7425, 0.8984, 0.3495], ["Si", 0.3597, 0.291, 0.7907], ["O", 0.1399, 0.1281, 0.4675], ["Hf", 0.886, 0.9183, 0.2462], ["O", 0.4896, 0.7983, 0.9802], ["Hf", 0.1152, 0.3497, 0.6436], ["N", 0.4791, 0.1108, 0.2072], ["Hf", 0.9197, 0.6224, 0.5884], ["Hf", 0.7334, 0.9967, 0.9781], ["O", 0.0904, 0.9421, 0.6102], ["O", 0.9088, 0.3475, 0.8462], ["O", 0.6516, 0.9623, 0.1411], ["O", 0.1171, 0.451, 0.786], ["O", 0.5122, 0.8803, 0.4045], ["O", 0.1555, 0.545, 0.2587], ["N", 0.12, 0.5242, 0.0062], ["Hf", 0.5326, 0.286, 0.2445], ["Hf", 0.2403, 0.5649, 0.841], ["O", 0.9761, 0.9419, 0.4106], ["O", 0.4921, 0.5952, 0.1833], ["N", 0.57, 0.7856, 0.6224], ["Hf", 0.8162, 0.3257, 0.6975], ["O", 0.8025, 0.6307, 0.4592], ["O", 0.5478, 0.015, 0.9333], ["O", 0.209, 0.3751, 0.4718], ["Hf", 0.3553, 0.8095, 0.3726], ["Hf", 0.971, 0.4941, 0.9194], ["Hf", 0.7543, 0.3288, 0.9858], ["O", 0.8549, 0.4496, 0.0469], ["Hf", 0.2089, 0.8674, 0.7086], ["O", 0.8249, 0.7864, 0.6176], ["N", 0.1482, 0.7268, 0.8095], ["Hf", 0.4829, 0.9606, 0.0975], ["O", 0.5486, 0.4399, 0.3485], ["O", 0.2153, 0.0003, 0.8119], ["O", 0.9415, 0.854, 0.8071], ["O", 0.3322, 0.8094, 0.5643], ["O", 0.5935, 0.0449, 0.5155], ["Hf", 0.4641, 0.9349, 0.5875], ["Hf", 0.2931, 0.2421, 0.3923], ["O", 0.4516, 0.2498, 0.4474], ["N", 0.1913, 0.8842, 0.3611], ["N", 0.5561, 0.5008, 0.6153], ["O", 0.2716, 0.5664, 0.6161], ["O", 0.4118, 0.8276, 0.2014], ["O", 0.0658, 0.7078, 0.4808], ["Hf", 0.3747, 0.0302, 0.855], ["Si", 0.7731, 0.245, 0.4181], ["Hf", 0.2337, 0.4426, 0.1235], ["O", 0.9674, 0.6941, 0.9884], ["O", 0.8712, 0.9506, 0.0717], ["N", 0.3501, 0.3223, 0.2313], ["O", 0.1842, 0.2895, 0.0767], ["O", 0.3584, 0.4256, 0.8279], ["N", 0.5838, 0.6425, 0.4165], ["O", 0.6305, 0.6111, 0.8484], ["O", 0.939, 0.6254, 0.7779], ["O", 0.8806, 0.1523, 0.4161], ["O", 0.2321, 0.1106, 0.2701], ["Hf", 0.5378, 0.4777, 0.791], ["Hf", 0.3086, 0.1756, 0.1135], ["Hf", 0.5608, 0.762, 0.8109], ["Si", 0.0589, 0.8226, 0.3844], ["N", 0.7103, 0.266, 0.5629], ["O", 0.8168, 0.4792, 0.6223], ["O", 0.6724, 0.1893, 0.3301], ["O", 0.7716, 0.1582, 0.9628], ["N", 0.3593, 0.6264, 0.393], ["O", 0.8488, 0.0128, 0.6643], ["Hf", 0.5452, 0.2018, 0.5856], ["Hf", 0.6869, 0.4899, 0.4741], ["O", 0.4036, 0.8774, 0.7654], ["Hf", 0.0789, 0.6691, 0.1306], ["O", 0.7179, 0.8797, 0.8227], ["Si", 0.8309, 0.8842, 0.7227], ["Si", 0.494, 0.5735, 0.3268], ["O", 0.3397, 0.0259, 0.4568], ["O", 0.3256, 0.0153, 0.0384], ["O", 0.2611, 0.2659, 0.6955], ["O", 0.6114, 0.334, 0.0928]]}, "run_times": ["r²SCAN and HSE06 on the channel's crystal in our DFT code (8 atoms): 40 s on 16 vCPUs (AMD EPYC).", "melt, quench and vibrations of the glass with PET-MAD, 6 runs (99 atoms): 924 to 2,653 s each on 4 vCPUs (AMD EPYC, Intel Xeon).", "r²SCAN relaxation of the glass in our DFT code, 6 runs (99 atoms): 152 to 981 s each on 16 vCPUs (AMD EPYC, Intel Xeon).", "levels of the glass in our DFT code, once with HSE06 and twice with dielectric-dependent PBE0, 6 runs (99 atoms): 371 to 793 s each on 16 vCPUs (AMD EPYC, Intel Xeon).", "melt and quench of the insulator on the channel with PET-MAD, 10 runs (229 atoms): 506 to 1,579 s each on 16 vCPUs (AMD EPYC, Intel Xeon).", "r²SCAN relaxation of the stack in our DFT code, 10 runs (229 atoms): 292 to 938 s each on 16 vCPUs (AMD EPYC, Intel Xeon)."]}